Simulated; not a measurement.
{"material": "amorphous B₁O₁.₀₉N₀.₂₇ on monolayer MoSe₂", "family": "amorphous insulators on monolayer channels", "design": {"channel": "MoSe2", "host": "B", "guest": null, "share": 0.4, "nitrogen": 0.2}, "what": "one periodic stack of amorphous B₁O₁.₀₉N₀.₂₇ and monolayer MoSe₂, with two interfaces", "formula": "Mo12B67H8N19O76Se24", "method": "A stack is periodic, with one perfect trigonal prismatic sheet of 12 formula units between the two faces of a film of the insulator. The film was melted and quenched alone by the learned potential PET-MAD, with every mass set to 25 u, and four hydrogens on each face, which extra anions balance (two H₂O in an oxide). Restraints kept it within 21 Å, the anions apart, and each hydrogen on an anion near its face. That potential, with D3's dispersion, laid the sheet on the film and set the stack's height. Then r²SCAN+rVV10 relaxed its atoms for up to about eight steps at Γ, and r²SCAN at one other k-point lined up the sheet and the film's middle by the potentials at their atoms. The insulator's edges are medians over 6 cells of the glass alone, which PET-MAD quenched and r²SCAN relaxed. They are from PBE0 with 1/ε∞ of exact exchange, in one snapshot of PET-MAD's zero-point and 300 K vibrations. The sheet is cut from the 2H crystal, as r²SCAN+rVV10 relaxes that. Its edges are the free sheet's in HSE06, each moved as spin–orbit coupling moves r²SCAN's. The code is our DFT code, but for the crystal, the spin–orbit shifts and the glass's ε∞, which are VASP's.", "check_against_measurements": {"summary": "This method failed its check, against 20 barriers for holes by photoemission on MoS₂ and WS₂ of one or more layers. A change of insulator was 1.31 eV off (root mean square), where 0.5 was allowed and predicting no change gives 1.28. The values were 1.0 eV off, and the worst, one each of TiO₂ and ZnO, 2.5 eV. Three changes of channel on silica were 0.95 eV off, against 0.57. Six conduction edges by internal photoemission were from 0.4 eV too low to 1.4 eV too high. These figures are from before hydrogen was tethered to the anions in the melt. The channel's gap, which the barrier for electrons subtracts, is unchecked, as are the density, the permittivity and the bonds.", "properties": {}}, "caveats": ["The barriers rest on the dipoles of the film's faces, which the potential and the assumed amount of hydrogen set, and the standard errors leave that out. The potential feels no long-range field, and nothing keeps a film unpolarised. So a stack's barriers are for the film's middle, between faces whose own can differ by 2 eV. An insulator that is grown on a sheet may meet it quite differently, and its screening of the sheet's gap isn't included.", "A stack has a gap if r²SCAN gives it over 0.3 eV at its one k-point. The others are averaged in, and the mean is unsound if they are the majority.", "By our own rule, a cell is partly crystallised if its cations' strongest Bragg peak is over half a perfect crystal's. Glassy ones have 0.15 to 0.4 of it, and some lie between.", "The hybrid's gaps of these glasses can miss those of real films by about 2 eV either way. Silica's is 9.9 eV against a measured 8.9 (Afanas'ev and Stesmans, 2000).", "The quick quench leaves defects in some films, such as molecules of water, or silicon with under four anions."], "this_stack": {"electron_barrier_ev": 3.505, "hole_barrier_ev": 3.064, "r2scan_gap_at_one_k_point_ev": 2.005}, "mean_of_all_stacks": {"electron_barrier_ev": 2.953, "hole_barrier_ev": 3.617, "percent_with_a_gap": 81.25}, "partly_crystallised": false, "strongest_bragg_peak_of_the_cations": 0.141, "closest_pair_across_without_hydrogen": {"atoms": "Se–O", "angstrom": 3.22}, "hydrogens_on_no_anion": 0, "oxygens_with_two_or_more_hydrogens": 0, "quench_ps": 15.3, "structure_from_learned_potential": {"lattice_angstrom": [[11.46, 0.0, 0.0], [-5.73, 9.924, 0.0], [0.0, 0.0, 28.549]], "sites_fractional": [["Mo", 0.1718, 0.6708, 0.0461], ["Se", 0.8384, 0.3359, 0.9879], ["Se", 0.8373, 0.3364, 0.104], ["Mo", 0.338, 0.0028, 0.0456], ["Se", 0.0045, 0.6685, 0.9876], ["Se", 0.0038, 0.6705, 0.1026], ["Mo", 0.1713, 0.1702, 0.0457], ["Se", 0.8375, 0.8364, 0.9869], ["Se", 0.8388, 0.8362, 0.1023], ["Mo", 0.338, 0.5026, 0.0462], ["Se", 0.0044, 0.1702, 0.988], ["Se", 0.0036, 0.1687, 0.1038], ["Mo", 0.5045, 0.8359, 0.0456], ["Se", 0.1713, 0.5043, 0.9891], ["Se", 0.1713, 0.5038, 0.1042], ["Mo", 0.5041, 0.3363, 0.046], ["Se", 0.1724, 0.0042, 0.9872], ["Se", 0.1708, 0.0027, 0.103], ["Mo", 0.671, 0.6691, 0.0451], ["Se", 0.3382, 0.3368, 0.988], ["Se", 0.3374, 0.336, 0.1042], ["Mo", 0.8375, 0.0029, 0.0455], ["Se", 0.5035, 0.6686, 0.9876], ["Se", 0.5058, 0.6697, 0.1032], ["Mo", 0.6716, 0.1695, 0.0459], ["Se", 0.3378, 0.836, 0.9877], ["Se", 0.3386, 0.837, 0.1038], ["Mo", 0.8374, 0.5022, 0.0456], ["Se", 0.505, 0.17, 0.9879], ["Se", 0.5044, 0.1692, 0.1036], ["Mo", 0.005, 0.8368, 0.0447], ["Se", 0.6706, 0.5017, 0.9876], ["Se", 0.6712, 0.5033, 0.1036], ["Mo", 0.0042, 0.3362, 0.0464], ["Se", 0.6708, 0.0028, 0.9876], ["Se", 0.6713, 0.0025, 0.1036], ["O", 0.292, 0.9632, 0.5081], ["B", 0.2059, 0.86, 0.3816], ["O", 0.2652, 0.8174, 0.5713], ["B", 0.3789, 0.4593, 0.6807], ["O", 0.7443, 0.4701, 0.8309], ["N", 0.3865, 0.8107, 0.8073], ["O", 0.1958, 0.7869, 0.2855], ["N", 0.1232, 0.5496, 0.2724], ["B", 0.5741, 0.6731, 0.4123], ["B", 0.27, 0.052, 0.4827], ["N", 0.5588, 0.2849, 0.6724], ["O", 0.9095, 0.0957, 0.5685], ["O", 0.2237, 0.656, 0.6321], ["N", 0.9454, 0.0178, 0.7988], ["B", 0.0627, 0.9545, 0.686], ["O", 0.5209, 0.9562, 0.4278], ["B", 0.2252, 0.6847, 0.2858], ["B", 0.4554, 0.7923, 0.3243], ["B", 0.4098, 0.2667, 0.8349], ["B", 0.3427, 0.4498, 0.2846], ["B", 0.83, 0.2808, 0.8095], ["B", 0.9308, 0.1193, 0.7769], ["O", 0.6958, 0.2086, 0.826], ["O", 0.6717, 0.7124, 0.378], ["B", 0.2285, 0.7093, 0.4462], ["O", 0.758, 0.2521, 0.3126], ["N", 0.0319, 0.8774, 0.8459], ["B", 0.8657, 0.8389, 0.2159], ["B", 0.4148, 0.1239, 0.7746], ["B", 0.6218, 0.7915, 0.2136], ["N", 0.1963, 0.7854, 0.4155], ["O", 0.1786, 0.9822, 0.2691], ["O", 0.9926, 0.9513, 0.2229], ["N", 0.4132, 0.3572, 0.6763], ["B", 0.5234, 0.9866, 0.3824], ["B", 0.4507, 0.9914, 0.6517], ["B", 0.6038, 0.6255, 0.6593], ["O", 0.6992, 0.3781, 0.4022], ["O", 0.5052, 0.5401, 0.424], ["O", 0.2591, 0.4397, 0.6997], ["B", 0.3746, 0.4544, 0.4373], ["O", 0.1304, 0.7586, 0.8796], ["B", 0.7077, 0.349, 0.4475], ["O", 0.2843, 0.4987, 0.4383], ["O", 0.8897, 0.3914, 0.2527], ["B", 0.5491, 0.4009, 0.6591], ["B", 0.0426, 0.3714, 0.5339], ["O", 0.3964, 0.1996, 0.7417], ["B", 0.9875, 0.1848, 0.6905], ["O", 0.6403, 0.5297, 0.6471], ["O", 0.566, 0.7792, 0.3215], ["O", 0.5815, 0.0861, 0.6616], ["O", 0.9672, 0.6448, 0.8195], ["O", 0.3072, 0.2541, 0.8635], ["B", 0.0849, 0.5707, 0.6291], ["B", 0.8803, 0.7242, 0.5083], ["O", 0.5125, 0.3896, 0.8226], ["O", 0.6576, 0.4936, 0.7579], ["B", 0.3004, 0.779, 0.6121], ["O", 0.4375, 0.4401, 0.3097], ["O", 0.3565, 0.7547, 0.4643], ["B", 0.4757, 0.8253, 0.4419], ["B", 0.0005, 0.5992, 0.7027], ["O", 0.9945, 0.592, 0.2114], ["N", 0.8601, 0.5137, 0.7183], ["O", 0.9297, 0.009, 0.4957], ["O", 0.122, 0.9462, 0.7271], ["B", 0.5939, 0.3641, 0.3753], ["O", 0.7596, 0.0622, 0.3481], ["B", 0.4404, 0.2596, 0.7], ["O", 0.2264, 0.5925, 0.8436], ["O", 0.8028, 0.8922, 0.3243], ["N", 0.2506, 0.6046, 0.7587], ["O", 0.3659, 0.1329, 0.4511], ["O", 0.2112, 0.9364, 0.3464], ["B", 0.0254, 0.9731, 0.4988], ["B", 0.752, 0.5436, 0.4957], ["N", 0.0101, 0.5675, 0.5904], ["O", 0.446, 0.8864, 0.35], ["O", 0.0462, 0.3316, 0.5784], ["O", 0.1385, 0.013, 0.6472], ["O", 0.2159, 0.8405, 0.7722], ["B", 0.8833, 0.0769, 0.5218], ["B", 0.2134, 0.4693, 0.8483], ["B", 0.7077, 0.1467, 0.3424], ["B", 0.5076, 0.852, 0.834], ["N", 0.6328, 0.5209, 0.2571], ["N", 0.0132, 0.5048, 0.6725], ["O", 0.6271, 0.4237, 0.3323], ["O", 0.5542, 0.7707, 0.4316], ["O", 0.421, 0.8702, 0.6338], ["N", 0.844, 0.1667, 0.7946], ["O", 0.1013, 0.8281, 0.2055], ["O", 0.3443, 0.0145, 0.6614], ["B", 0.6385, 0.4491, 0.8033], ["O", 0.3366, 0.3239, 0.4478], ["B", 0.2503, 0.524, 0.7283], ["N", 0.3619, 0.4859, 0.2347], ["O", 0.9147, 0.4163, 0.8119], ["O", 0.7779, 0.2982, 0.6671], ["O", 0.0028, 0.178, 0.7354], ["B", 0.8243, 0.2433, 0.4913], ["O", 0.4637, 0.2895, 0.3897], ["B", 0.2005, 0.9021, 0.2994], ["B", 0.93, 0.5778, 0.5629], ["O", 0.1543, 0.0593, 0.486], ["O", 0.7031, 0.7534, 0.6669], ["B", 0.1183, 0.4352, 0.2981], ["N", 0.8596, 0.7052, 0.217], ["O", 0.7446, 0.2577, 0.459], ["B", 0.876, 0.5104, 0.8208], ["B", 0.777, 0.567, 0.733], ["O", 0.9956, 0.3377, 0.314], ["O", 0.5056, 0.7678, 0.8681], ["B", 0.0413, 0.7549, 0.8475], ["B", 0.39, 0.2503, 0.4298], ["O", 0.6277, 0.9668, 0.8249], ["B", 0.975, 0.2053, 0.5985], ["O", 0.99, 0.8448, 0.513], ["B", 0.8807, 0.3225, 0.2932], ["N", 0.9771, 0.1902, 0.6468], ["B", 0.983, 0.9439, 0.8189], ["O", 0.5927, 0.1157, 0.366], ["O", 0.2739, 0.0279, 0.5841], ["O", 0.4934, 0.7404, 0.2145], ["B", 0.096, 0.9269, 0.2312], ["O", 0.8055, 0.1175, 0.4981], ["N", 0.8492, 0.6016, 0.5341], ["B", 0.818, 0.7858, 0.6916], ["O", 0.7743, 0.6661, 0.4757], ["O", 0.9282, 0.9065, 0.6821], ["N", 0.1713, 0.3706, 0.8852], ["B", 0.192, 0.4987, 0.4685], ["B", 0.6822, 0.7968, 0.3429], ["B", 0.3512, 0.8937, 0.7809], ["B", 0.1406, 0.8404, 0.7355], ["O", 0.1589, 0.4246, 0.5086], ["B", 0.6394, 0.2227, 0.6677], ["O", 0.0843, 0.7329, 0.7057], ["O", 0.8536, 0.0811, 0.2734], ["B", 0.8689, 0.4211, 0.6833], ["B", 0.5644, 0.4599, 0.2997], ["B", 0.7097, 0.0962, 0.8156], ["B", 0.2844, 0.6661, 0.8024], ["O", 0.4394, 0.0215, 0.7648], ["B", 0.2498, 0.3309, 0.8572], ["O", 0.8203, 0.7007, 0.7247], ["B", 0.8095, 0.0136, 0.3141], ["B", 0.7416, 0.6026, 0.2367], ["O", 0.2647, 0.4096, 0.8173], ["B", 0.2777, 0.9352, 0.5545], ["N", 0.7514, 0.8509, 0.2123], ["B", 0.2527, 0.0174, 0.6314], ["O", 0.2263, 0.4206, 0.3071], ["O", 0.3464, 0.7017, 0.2988], ["O", 0.472, 0.5884, 0.6669], ["O", 0.4012, 0.1489, 0.8203], ["O", 0.6784, 0.4156, 0.4824], ["B", 0.9855, 0.7048, 0.2098], ["O", 0.137, 0.5785, 0.458], ["B", 0.0023, 0.513, 0.2455], ["O", 0.926, 0.354, 0.5129], ["H", 0.436, 0.6383, 0.2254], ["H", 0.4287, 0.4651, 0.2189], ["H", 0.2767, 0.4519, 0.2155], ["H", 0.8586, 0.0277, 0.2481], ["H", 0.5912, 0.8009, 0.8835], ["H", 0.1524, 0.3699, 0.9195], ["H", 0.0999, 0.9433, 0.8694], ["H", 0.1533, 0.6883, 0.8758]]}, "structure_after_r2scan": {"lattice_angstrom": [[11.46, 0.0, 0.0], [-5.73, 9.924, 0.0], [0.0, 0.0, 28.549]], "sites_fractional": [["Mo", 0.2265, 0.6768, 0.0404], ["Se", 0.8927, 0.3428, 0.9814], ["Se", 0.8922, 0.3425, 0.098], ["Mo", 0.3926, 0.0097, 0.0397], ["Se", 0.0597, 0.6753, 0.982], ["Se", 0.0583, 0.6762, 0.0977], ["Mo", 0.2261, 0.1762, 0.0398], ["Se", 0.8928, 0.8429, 0.9812], ["Se", 0.8933, 0.8428, 0.0977], ["Mo", 0.3927, 0.5093, 0.04], ["Se", 0.059, 0.1756, 0.9819], ["Se", 0.0589, 0.1759, 0.098], ["Mo", 0.5591, 0.8431, 0.0398], ["Se", 0.2273, 0.5116, 0.9823], ["Se", 0.2261, 0.5095, 0.0985], ["Mo", 0.5592, 0.3429, 0.0397], ["Se", 0.2264, 0.01, 0.9813], ["Se", 0.2258, 0.0094, 0.0979], ["Mo", 0.7267, 0.6761, 0.0396], ["Se", 0.3925, 0.3431, 0.9815], ["Se", 0.3927, 0.3425, 0.0981], ["Mo", 0.8919, 0.009, 0.0398], ["Se", 0.5593, 0.676, 0.9817], ["Se", 0.5603, 0.6763, 0.0976], ["Mo", 0.7259, 0.176, 0.0395], ["Se", 0.392, 0.8428, 0.9816], ["Se", 0.3932, 0.8439, 0.0984], ["Mo", 0.8921, 0.5088, 0.0398], ["Se", 0.5591, 0.1762, 0.9813], ["Se", 0.5595, 0.1763, 0.0979], ["Mo", 0.0596, 0.8432, 0.0394], ["Se", 0.726, 0.5092, 0.9813], ["Se", 0.7257, 0.5092, 0.098], ["Mo", 0.0594, 0.3433, 0.0399], ["Se", 0.7254, 0.0091, 0.9813], ["Se", 0.7257, 0.0096, 0.098], ["O", 0.286, 0.9751, 0.5104], ["B", 0.2184, 0.851, 0.3842], ["O", 0.2533, 0.8362, 0.5759], ["B", 0.3515, 0.4848, 0.6966], ["O", 0.7192, 0.4816, 0.834], ["N", 0.3537, 0.8248, 0.811], ["O", 0.2115, 0.7726, 0.2833], ["N", 0.1199, 0.5303, 0.274], ["B", 0.5881, 0.6739, 0.4227], ["B", 0.2488, 0.0436, 0.4803], ["N", 0.5407, 0.3218, 0.6795], ["O", 0.8535, 0.0766, 0.5704], ["O", 0.2168, 0.6815, 0.6374], ["N", 0.8744, 0.0067, 0.7878], ["B", 0.0412, 0.9835, 0.6864], ["O", 0.5455, 0.9317, 0.4298], ["B", 0.2298, 0.6633, 0.2852], ["B", 0.4558, 0.7513, 0.3263], ["B", 0.3985, 0.3012, 0.8345], ["B", 0.3328, 0.4233, 0.2834], ["B", 0.8023, 0.2888, 0.8236], ["B", 0.8613, 0.1178, 0.7745], ["O", 0.6944, 0.2273, 0.8555], ["O", 0.689, 0.7442, 0.3906], ["B", 0.2425, 0.7127, 0.452], ["O", 0.7489, 0.2168, 0.3102], ["N", 0.9782, 0.8845, 0.8374], ["B", 0.86, 0.8161, 0.2146], ["B", 0.4049, 0.1488, 0.7795], ["B", 0.6156, 0.7618, 0.2101], ["N", 0.2107, 0.7904, 0.4221], ["O", 0.1703, 0.9552, 0.2706], ["O", 0.9872, 0.9292, 0.223], ["N", 0.3914, 0.3882, 0.6881], ["B", 0.5285, 0.9472, 0.3843], ["B", 0.4324, 0.0277, 0.6551], ["B", 0.5781, 0.6622, 0.6816], ["O", 0.6949, 0.3448, 0.3966], ["O", 0.5176, 0.536, 0.42], ["O", 0.2236, 0.4548, 0.7108], ["B", 0.3854, 0.4537, 0.4329], ["O", 0.0929, 0.7908, 0.877], ["B", 0.7139, 0.317, 0.4411], ["O", 0.303, 0.5079, 0.4358], ["O", 0.8846, 0.3759, 0.2552], ["B", 0.5301, 0.4405, 0.6722], ["B", 0.0545, 0.3419, 0.5283], ["O", 0.3718, 0.2123, 0.7458], ["B", 0.9274, 0.1901, 0.6875], ["O", 0.6182, 0.5734, 0.6639], ["O", 0.5655, 0.736, 0.3222], ["O", 0.5625, 0.1239, 0.6651], ["O", 0.9408, 0.6546, 0.8174], ["O", 0.2829, 0.2769, 0.8576], ["B", 0.0836, 0.5795, 0.6286], ["B", 0.8943, 0.6868, 0.5026], ["O", 0.4946, 0.4272, 0.8221], ["O", 0.6547, 0.5349, 0.7616], ["B", 0.2894, 0.8051, 0.618], ["O", 0.4316, 0.4189, 0.3083], ["O", 0.3667, 0.7597, 0.4738], ["B", 0.4892, 0.8104, 0.4533], ["B", 0.9936, 0.6385, 0.7007], ["O", 0.9944, 0.5724, 0.2114], ["N", 0.8542, 0.5545, 0.7185], ["O", 0.9063, 0.9542, 0.5165], ["O", 0.103, 0.9777, 0.727], ["B", 0.5911, 0.3418, 0.3716], ["O", 0.7506, 0.0222, 0.3414], ["B", 0.4173, 0.2838, 0.7061], ["O", 0.1856, 0.6078, 0.8466], ["O", 0.8037, 0.8592, 0.3212], ["N", 0.1957, 0.6262, 0.7617], ["O", 0.3372, 0.1145, 0.4453], ["O", 0.2209, 0.9156, 0.3458], ["B", 0.0088, 0.9389, 0.5016], ["B", 0.7668, 0.5061, 0.4915], ["N", 0.0372, 0.5307, 0.5833], ["O", 0.4461, 0.8362, 0.3569], ["O", 0.0563, 0.2838, 0.569], ["O", 0.1124, 0.0346, 0.646], ["O", 0.1983, 0.8778, 0.774], ["B", 0.8645, 0.0449, 0.5252], ["B", 0.1803, 0.4876, 0.8471], ["B", 0.6999, 0.1079, 0.3385], ["B", 0.4707, 0.856, 0.8389], ["N", 0.6234, 0.4983, 0.2538], ["N", 0.9959, 0.5409, 0.6692], ["O", 0.6253, 0.4075, 0.3296], ["O", 0.5565, 0.7398, 0.4558], ["O", 0.4039, 0.9035, 0.6407], ["N", 0.7928, 0.168, 0.8032], ["O", 0.0974, 0.8076, 0.2051], ["O", 0.3265, 0.0537, 0.6611], ["B", 0.6238, 0.4811, 0.8056], ["O", 0.3374, 0.3205, 0.4414], ["B", 0.2068, 0.542, 0.7355], ["N", 0.3462, 0.4504, 0.2333], ["O", 0.8856, 0.4234, 0.8166], ["O", 0.7594, 0.3357, 0.6685], ["O", 0.9199, 0.1897, 0.733], ["B", 0.8406, 0.2179, 0.4827], ["O", 0.4616, 0.2696, 0.3865], ["B", 0.2041, 0.8797, 0.299], ["B", 0.9609, 0.5393, 0.5528], ["O", 0.127, 0.0398, 0.4839], ["O", 0.675, 0.7896, 0.6913], ["B", 0.1122, 0.4151, 0.2998], ["N", 0.8569, 0.6838, 0.2172], ["O", 0.7637, 0.2341, 0.4495], ["B", 0.8507, 0.5209, 0.823], ["B", 0.7764, 0.6081, 0.7379], ["O", 0.9884, 0.3223, 0.3172], ["O", 0.4718, 0.7524, 0.8624], ["B", 0.0023, 0.7723, 0.8428], ["B", 0.3803, 0.2365, 0.4245], ["O", 0.5795, 0.9827, 0.8437], ["B", 0.9488, 0.187, 0.5954], ["O", 0.9954, 0.8126, 0.506], ["B", 0.8744, 0.3024, 0.2947], ["N", 0.9421, 0.2009, 0.6435], ["B", 0.9191, 0.9392, 0.8089], ["O", 0.586, 0.0719, 0.3636], ["O", 0.2446, 0.0393, 0.5834], ["O", 0.4863, 0.7103, 0.2112], ["B", 0.0903, 0.9032, 0.2319], ["O", 0.8256, 0.0924, 0.4878], ["N", 0.8828, 0.5644, 0.5227], ["B", 0.8038, 0.8248, 0.7044], ["O", 0.7747, 0.6268, 0.4761], ["O", 0.9064, 0.9375, 0.6846], ["N", 0.1223, 0.368, 0.8757], ["B", 0.2071, 0.4966, 0.4672], ["B", 0.6859, 0.78, 0.3458], ["B", 0.3301, 0.9168, 0.7848], ["B", 0.1276, 0.8756, 0.7355], ["O", 0.1723, 0.41, 0.5038], ["B", 0.6213, 0.2609, 0.6716], ["O", 0.0816, 0.7713, 0.7042], ["O", 0.9043, 0.0703, 0.2787], ["B", 0.8549, 0.459, 0.6835], ["B", 0.5583, 0.4403, 0.2971], ["B", 0.6771, 0.1076, 0.835], ["B", 0.2438, 0.6844, 0.8056], ["O", 0.4278, 0.0442, 0.7713], ["B", 0.2246, 0.3532, 0.8516], ["O", 0.8283, 0.7458, 0.7341], ["B", 0.8245, 0.9865, 0.3124], ["B", 0.7367, 0.5804, 0.2354], ["O", 0.2598, 0.4543, 0.8178], ["B", 0.2622, 0.9496, 0.5568], ["N", 0.7452, 0.8247, 0.2081], ["B", 0.2286, 0.0418, 0.6308], ["O", 0.2177, 0.3954, 0.3072], ["O", 0.3484, 0.6724, 0.2981], ["O", 0.4456, 0.6193, 0.6906], ["O", 0.4111, 0.1906, 0.8244], ["O", 0.6851, 0.3788, 0.4779], ["B", 0.9828, 0.6838, 0.21], ["O", 0.1525, 0.5784, 0.4604], ["B", 0.9993, 0.4954, 0.2471], ["O", 0.9369, 0.3258, 0.5071], ["H", 0.4291, 0.6116, 0.2221], ["H", 0.4129, 0.4302, 0.217], ["H", 0.2607, 0.4168, 0.2144], ["H", 0.9411, 0.0299, 0.2578], ["H", 0.5548, 0.7815, 0.879], ["H", 0.0794, 0.3427, 0.9075], ["H", 0.0369, 0.9553, 0.8615], ["H", 0.1167, 0.7207, 0.8774]]}, "definitions": "The barrier for holes is the channel's valence edge less the insulator's, and that for electrons is the insulator's conduction edge less the channel's. By our own rule, the glass's valence edge passes over one filled level for every 20 anions, which in oxides usually puts it 0.2 to 0.7 eV under the highest, and with nitrogen can put it further. Its conduction edge passes over up to as many empty levels that are spread over fewer than ten atoms.", "run_times": ["r²SCAN and HSE06 on the channel in our DFT code, 2 runs (3 to 12 atoms): 10 to 58 s each on 16 vCPUs (AMD EPYC).", "melt, quench and vibrations of the glass with PET-MAD, 6 runs (137 atoms): 1,628 to 3,449 s each on 4 vCPUs (AMD EPYC, Intel Xeon).", "r²SCAN relaxation of the glass in our DFT code, 6 runs (137 atoms): 357 to 791 s each on 16 vCPUs (AMD EPYC, Intel Xeon).", "levels of the glass in our DFT code, once with HSE06 and twice with dielectric-dependent PBE0, 6 runs (137 atoms): 206 to 301 s each on 16 vCPUs (AMD EPYC).", "melt and quench of the film with PET-MAD, 16 runs (170 atoms): 2,036 to 6,498 s each on 4 vCPUs (AMD EPYC, Intel Xeon).", "relaxation of the sheet on the film with PET-MAD and D3, 16 runs (206 atoms): 356 to 1,137 s each on 4 vCPUs (AMD EPYC, Intel Xeon).", "r²SCAN+rVV10 relaxation of the stack in our DFT code, 16 runs (206 atoms): 74 to 151 s each on 16 vCPUs (AMD EPYC, Intel Xeon)."]}